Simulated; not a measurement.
{"property": "migration barrier of a dopant or an impurity", "host": "MoS2", "host_structure": "bulk 2H", "guest": "Fe", "defect": "interstitial Fe", "charge": 1, "unpaired_electrons": 3, "choice_of_charge": "A rough first look in r²SCAN tried the charges +3, +2, +1 and 0, and set aside +3, for which it had no lowest form that held its carriers. This one was taken as the lowest of the rest over part of the gap. It needn't be the stable one at a given Fermi level.", "definition": "The highest point of the lowest path that was found on which the guest can travel without end in at least one direction, counted from the defect's lowest form (a form is a relaxed local minimum), at a fixed charge and spin. As for diffusion in equilibrium, the path needn't pass through that form, though a guest that starts there has to get out of it first. The guest may take a host atom's site while that atom stays beside it (within 3.3 Å for the lowest form, unless the path has a lower one, and about 4.7 Å on the way, or 0.3 Å more in the larger cell). It leaves out the energy to form the defect, and any trapping at others.", "method": "Plane-wave PAW DFT in our DFT code, on the host's measured lattice (Physical Review B 65, 092105, 2002), with the supercell fixed and all atoms free, but for one far atom in each layer, whose two coordinates along the layer were fixed to keep the layers in register. Forms were relaxed from many starts and joined by climbing-image elastic bands, in r²SCAN at 420 eV, in 72 sites with one mean-value k-point. The search then went on from its low forms and hops in 192 sites with one mean-value k-point. In all it took 128 relaxations and 63 bands in r²SCAN. r²SCAN's barrier is from single points on the deciding structures, at 520 eV with 2×2×2 k-points. HSE06's adds to each of those the change from r²SCAN to HSE06 in the 72-site cell, where both relaxed the forms and the bands. HSE06 had no search of its own. The number of unpaired electrons was held, and a path on which it changes could be lower. A charged cell has a uniform background, and no correction, which would nearly cancel in a barrier. There is no zero-point, thermal, spin–orbit or added dispersion term.", "known_errors": "Against measured barriers of interstitials, r²SCAN missed 13 in covalent semiconductors, mostly silicon, by 0.11 eV on average (at worst 0.75 too low); 5 of H, Li and He in TiO₂, SnO₂ and In₂O₃ by 0.42 eV on average (at worst 1.15 too low); and 10 loosely measured ones, most in nitrides, by 0.43 eV on average (at worst 1.15 too low). HSE06 did about as well. None was of a halogen or in HfO₂, ZrO₂ or Al₂O₃, and a measured barrier can include trapping or be along a harder direction. The search can miss a lower form or path. A second one, with other random starts and twice the effort, moved 3 of 97 barriers by over 0.1 eV. VASP, on the same structures, came within 0.02 eV of 18 r²SCAN barriers of closed-shell defects in hosts with a gap, on average, and 0.11 at worst.", "migration_barrier_eV": {"r2SCAN": 0.46, "HSE06": 0.39}, "r2SCAN_barrier_is_for_travel": "within the (0 0 1) plane", "directions": {"about": "These are r²SCAN's as relaxed, and those by extent count from form A. Directions and planes are in the conventional cell, and stand for their equivalents, which together may span more dimensions than one path does. All but the lowest had a lighter search, and so are upper bounds.", "r2SCAN_barriers_by_extent_of_travel_eV": {"within the (0 0 1) plane": 0.46}}, "path": {"about": "Structures and energies here are r²SCAN's as relaxed, before the final single points, and energies count from form A. A letter stands for all of a form's copies by symmetry, and a hop may be taken either way. Up to five of the lowest forms are listed, with those on the path. Other atoms than those named may lie well off their sites.", "forms": {"A": {"r2SCAN_energy_eV": 0.0, "is": "Fe between the sites. Nearest to the guest are 4 S at 2.13 to 2.22 Å."}, "B": {"r2SCAN_energy_eV": 0.08, "is": "Fe between the sites. Nearest to the guest are 6 S at 2.40 to 2.41 Å."}, "C": {"r2SCAN_energy_eV": 3.85, "is": "Fe between the sites. Nearest to the guest are 3 Mo at 2.21 Å and 6 S at 2.33 to 2.44 Å."}, "D": {"r2SCAN_energy_eV": 6.04, "is": "Fe between the sites. Nearest to the guest are 1 Mo at 1.92 Å, 2 S at 2.11 Å and 1 Mo at 2.36 Å."}}, "hops": [{"hop": 1, "between": ["B", "A"], "largest_moves": "Fe by 1.9 Å", "r2SCAN_energies_along_it_eV": [0.08, 0.22, 0.46, 0.21, 0.0], "is_the_highest": true, "its_moments_or_occupations_change_on_the_way": true}], "a_sequence_of_hops_that_repeats": [1, 1], "at_the_highest_saddle": "Nearest to the guest are 3 S at 2.15 to 2.20 Å."}, "other_spins_with_energies_over_this_lowest_form": [{"unpaired_electrons": 1, "lowest_form_eV": {"r2SCAN_in_the_smaller_cell": 0.59}, "top_of_its_path_eV": {"r2SCAN_in_the_smaller_cell": 1.26}}], "r2SCAN_as_relaxed_by_sites_in_the_supercell_eV": {"72": 0.47, "192": 0.46, "72, for the larger cell's form and saddle": 0.47}, "structures": {"about": "The cells are the host's measured ones. The atoms are those within 4.5 Å of the guest, in Å from it, as r²SCAN relaxed them. The saddle needn't lie beside the lowest form.", "space_group": "P6_3/mmc (194)", "conventional_cell_ang": [[3.169, 0.0, 0.0], [-1.585, 2.744, 0.0], [0.0, 0.0, 12.324]], "supercell_ang": [[12.676, 0.0, 0.0], [-6.338, 10.978, 0.0], [0.0, 0.0, 24.648]], "lowest_form": ["Fe 0.00 0.00 0.00", "S 0.00 0.00 2.13", "S -1.62 -0.93 -1.21", "S 0.00 1.87 -1.21", "S 1.62 -0.93 -1.21", "Mo 0.00 0.00 -2.78", "S -3.15 -0.01 2.01", "S -1.57 2.74 2.01", "S -1.58 -2.73 2.01", "S 1.58 -2.73 2.01", "S 1.57 2.74 2.01", "S 3.16 -0.01 2.01", "S 0.00 -3.66 -1.17", "S -3.17 1.83 -1.17", "S 3.17 1.83 -1.17", "Mo -1.61 -0.93 3.60", "Mo 0.00 1.86 3.60", "Mo 1.61 -0.93 3.60", "Mo -1.60 2.75 -2.74", "Mo 1.59 -2.76 -2.74", "Mo -1.58 -2.76 -2.74", "Mo -3.18 0.01 -2.74", "Mo 1.60 2.75 -2.74", "Mo 3.19 0.01 -2.74"], "highest_saddle": ["Fe 0.00 0.00 0.00", "S -0.05 -0.91 -1.94", "S 1.68 0.10 1.38", "S -1.75 0.11 1.34", "S -0.03 -2.66 1.29", "Mo -0.03 -0.82 2.86", "S 1.53 1.83 -1.82", "S -1.61 1.83 -1.83", "S -0.03 2.80 1.33", "S 3.12 -0.89 -1.83", "Mo 1.56 0.03 -3.42", "S -3.20 -0.88 -1.84", "Mo -1.65 0.03 -3.43", "Mo 1.57 1.92 2.91", "Mo -1.63 1.91 2.90", "S 3.15 -2.68 1.33", "S 1.54 -3.63 -1.82", "Mo -0.04 2.77 -3.38", "S -1.62 -3.64 -1.83", "Mo -0.04 -2.76 -3.41", "S -3.22 -2.68 1.32", "Mo 3.18 -0.88 2.92", "S 3.15 2.82 1.34", "Mo -3.23 -0.88 2.91", "S -3.22 2.82 1.33"]}, "warnings_in_any_run_including_those_set_aside": {"cutoff_below_recommended": "The cutoff of 420 eV is below the recommended 500 eV.", "changed_orbitals": "An atom's p, d or f electrons moved to other orbitals or atoms between two SCF runs.", "changed_spin": "The magnetic moment of an atom or the cell changed by 0.6 Bohr magnetons between two SCF runs.", "neb_electronic_states": "The barrier may be based on energies from two different electronic states.", "neb_end_point": "The last end point has a residual force of 0.0665 eV/Å, so the barrier from this end point is underestimated."}, "run_times": ["a first look at one charge, with several r²SCAN relaxations side by side, in our DFT code (73 atoms): 678 s on 16 vCPUs (AMD EPYC).", "a stretch of the search, which is many r²SCAN relaxations and elastic bands, in our DFT code, 5 runs (73 atoms): 5,108 to 7,559 s each on 16 vCPUs (AMD EPYC).", "r²SCAN single point, in our DFT code, 6 runs (73 atoms): 14 to 43 s each on 16 vCPUs (AMD EPYC).", "a stretch of the search, which is many r²SCAN relaxations and elastic bands, in our DFT code (193 atoms): 5,674 s on 32 vCPUs (AMD EPYC).", "r²SCAN single point, at the higher cutoff and on the finer mesh, in our DFT code, 3 runs (193 atoms): 687 to 1,002 s each on 16 vCPUs (AMD EPYC).", "relaxations in r²SCAN and then in HSE06, in our DFT code, 2 runs (73 atoms): 347 to 379 s each on 16 vCPUs (AMD EPYC).", "elastic bands in r²SCAN and then in HSE06, with their ends' relaxations, in our DFT code (73 atoms): 2,159 s on 16 vCPUs (AMD EPYC).", "HSE06 single point, in our DFT code (73 atoms): 235 s on 16 vCPUs (AMD EPYC)."]}